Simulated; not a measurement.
{"formula": "SrCuCo2F8", "space_group": "Cmmm", "property": "relaxed structure and formation energy", "method": {"name": "r²SCAN+U (U = 2.3 eV on Co)", "program": "dft", "known_error": "On oxides and halides with a U in our tests, it missed measured formation enthalpies by 0.03 eV per atom and volumes by 1% on average. Its competing phases and elements may have used any of our builds. Put on one zero, their energies agreed within 0.13 meV per atom in nine of ten, but about one magnetic run in fifty ended in another state."}, "notes": ["A learned potential took the relaxation's first steps, and DFT finished it. No distortion of lower symmetry was looked for, except any that an order of spins or orbitals brings, so the crystal may be unstable against one.", "The hull is built from a list of measured and predicted phases of these elements, in the same method. Most of those were relaxed by a learned potential and then loosely by DFT, which in a few left the potential's cell as it was.", "The energies of the metals with a U, and of O₂, F₂ and Cl₂, each have a shift that is fitted to measured formation enthalpies.", "In our tests on fluorides of Cr and Co, the method favoured the metal's higher valence by about 0.2 eV per metal atom, which bears on the energy above the hull.", "A label such as F1 counts that element's sites, in the structure's order.", "The formation energy is relative to fcc Sr (ferromagnetic in r²SCAN, unlike the real metal; the moments lower that metal by about 8 meV per Sr atom), fcc Cu, Co's fitted energy and F₂'s fitted energy.", "Our list of phases has no other structure of this formula, so none was compared.", "Its gap is called direct or indirect in the zone of the magnetic cell, which is twice as large as the crystal's primitive cell and folds its bands.", "r²SCAN+U can choose the wrong magnetic order, or give one to a crystal that really has none."], "caution": "Some of these results are doubtful; see the notes after them.", "structure": {"cell": {"a": 6.787, "b": 7.207, "c": 6.594}, "sites": [["Sr", "2a", 0, 0, 0], ["Cu", "2d", 0, 0, 0.5], ["Co", "4l", 0, 0.5, 0.2661], ["F", "4i", 0, 0.3318, 0], ["F", "4j", 0, 0.316, 0.5], ["F", "8o", 0.2013, 0, 0.291]], "relaxed_in": "r²SCAN+U (U = 2.3 eV on Co)", "before_relaxation": {"source": "a calculated one from the Alexandria database", "space_group": "Cmmm", "cell": {"a": 6.894, "b": 7.348, "c": 6.633}, "sites": [["Sr", "2a", 0, 0, 0], ["Cu", "2d", 0, 0, 0.5], ["Co", "4l", 0, 0.5, 0.2672], ["F", "4i", 0, 0.3312, 0], ["F", "4j", 0, 0.3181, 0.5], ["F", "8o", 0.202, 0, 0.2881]]}}, "values": {"formation_energy_eV_per_atom": -2.627, "energy_above_hull_meV_per_atom": 89, "band_gap_eV": 1.25, "gap_is_direct": true, "least_direct_gap_eV": 1.25, "density_g_per_cm3": 4.34, "volume_Å3_per_atom": 13.44, "magnetic_order": "antiferromagnetic", "kind_of_order_is_decided_in_this_method": true, "net_moment_μB_per_formula_unit": 0.0, "dimensions_of_bonding": 3, "is_polar": false, "nearest_neighbours_Å": {"Cu–F": 1.94, "Co–F": 2.03, "Sr–F": 2.36}, "neighbours": {"Sr": "6 F (4 at 2.36 and 2 at 2.39 Å) [SrF₆ octahedron, angles 71 to 109°]", "Cu": "6 F (4 at 1.94 and 2 at 2.28 Å) [CuF₆ octahedron, uneven bonds]", "Co": "6 F (4 at 2.03 and 2 at 2.13 Å) [CoF₆ octahedron, angles 69 to 105°]", "F1": "2 Co at 2.13 Å (111° apart) and 1 Sr at 2.39 Å", "F2": "2 Co at 2.03 Å (99° apart) and 1 Cu at 2.28 Å", "F3": "1 Cu at 1.94 Å, 1 Co at 2.03 Å (Cu–F–Co 139°) and 1 Sr at 2.36 Å"}, "shortest_distances_of_other_pairs_Å": {"Co–Co": 3.09, "Sr–Cu": 3.3, "Cu–Co": 3.73, "Sr–Co": 3.82}, "lowest_mixture_of_other_formulas": [{"formula": "CoF2", "space_group": "P4_2/mnm", "share_of_atoms": 0.5, "formation_energy_eV_per_atom": -2.363, "structure_is_from": "the Materials Project"}, {"formula": "SrCuF4", "space_group": "I4/mcm", "share_of_atoms": 0.5, "formation_energy_eV_per_atom": -3.069, "structure_is_from": "the Materials Project"}], "energy_above_that_mixture_meV_per_atom": 89}, "notes_on_the_results": {"notes": ["Through its 6 F, Sr shares edges with 2 Cu, and corners with 8 Co. Through its 6 F, Cu shares edges with 2 Sr, and corners with 8 Co. Through its 6 F, Co shares edges with 2 Co, and corners with 4 Sr and 4 Cu.", "Occupations of the d shells' natural orbitals, out of 1 for each spin, with U = 2.3 eV on Co: Co, majority 1.00 × 4, 0.99 and minority 1.00 × 2, 0.09, 0.08, 0.03.", "The electrons with a U may settle in several states, and this is the lowest that a search found in this cell.", "The crystal has moments on Cu, which has no U, and in our tests on such compounds the gap in r²SCAN+U was typically a third of HSE06's."]}, "run_times": {"relaxation_and_ground_state": ["The learned potential PET-OMat, first guess at the structure, which DFT may not use (12 atoms): 7 s on 4 vCPUs (Intel Xeon).", "r²SCAN+U single point, 25 runs: from 8 s (12 atoms, 36 k-points, light settings) to 37 s (12 atoms, 36 k-points, spin-polarised, light settings) on 4 vCPUs, summing to 7.5 min.", "r²SCAN+U single point, 4 runs (24 atoms, spin-polarised): from 9 s (32 k-points, light settings) to 17 s (128 k-points) on 16 vCPUs (AMD EPYC), summing to 54 s.", "r²SCAN+U search for the lowest filling of the orbitals, 2 runs (spin-polarised, light settings): 50 s (24 atoms, 12 k-points) and 2.6 min (12 atoms, 3×3×3 k-mesh) on 4 vCPUs.", "r²SCAN+U relaxation, 4 runs (spin-polarised): from 14 s (12 atoms, 72 k-points, 6 steps) to 16 s (12 atoms, 72 k-points, 5 steps) on 16 vCPUs (AMD EPYC), summing to 59 s.", "r²SCAN+U single point with band energies, 3 runs (24 atoms, 128 k-points, spin-polarised): from 21 s (bands at 28 k-points) to 27 s (bands at 17 k-points) on 16 vCPUs (AMD EPYC), summing to 75 s.", "Together these used 94 vCPU-minutes."]}}